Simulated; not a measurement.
{"formula": "Tb2ZnMnO6", "space_group": "P2_1/c", "property": "orbital make-up of the electronic states", "method": {"name": "r²SCAN+U (U = 1.7 eV on Mn), with Löwdin's projections of the states", "program": "our DFT code", "known_error": "In our tests on eleven compounds of Cr to Ni, VASP's U, which acts on other orbitals than our DFT code's, gave the d states 1 to 9 points more of the valence edge, in one made the lowest empty state another band's, and moved the d states' centre up by up to 0.4 eV and the anion's p down by up to 0.6 in the five where those were compared, while another choice of orbitals often changes a share by 10 to 60% of itself."}, "notes": ["Our DFT code projects the states on free atoms' orbitals, made orthogonal by Löwdin's method, and our own script averages over energy, so counts and shares are approximate.", "A shell's centre is the mean energy of the middle 80% of its filled states, over all its element's atoms, and its marks are the means around their 10% and 90% points. Its count includes its share of the bonds, so a formally empty shell has one too.", "What a shell has below the lowest energy that is counted, as in the 2s bands of N, O and F, is left out, so its count can be short.", "In our tests against measurement (in arXiv:1505.05245 and arXiv:2007.11150), r²SCAN put the d states of Zn and Cd 1.6 to 3.2 eV too high.", "Energies are from the valence-band top, and states are counted down to −12 eV, or −17 for Zn 3d. A shell may have gaps between its marks, so its centre is a mean and needn't be a level. Weight in a distant band can pull a mark far out, and the centre too.", "The U lowers the filled states of the shell that it acts on and raises the empty ones, so these figures depend on its size.", "The shares of the highest filled and the lowest empty state are means over any states that are degenerate with them. Those within 0.3 eV can differ, since a flatter band nearby can outweigh that state.", "The rest of the states lies in shells that aren't named, such as most elements' outer s, or in no orbital, as between the atoms. Most metals' empty p shells aren't projected on, so their neighbours' counts and shares take in part of that weight.", "The d shell of Tb is wide enough to take in part of the neighbours' states, so its weight in the filled states can be too high.", "The remaining notes are on the crystal's structure and ground state.", "Tb is calculated as trivalent, with its 4f electrons held in the core, so their moment and levels are left out. Its PAW file is pslibrary's, regenerated with an added f projector that was set by agreement with VASP.", "Tb's filled 4f level can really lie above the anions' bands, and narrow the gap greatly.", "In our tests on oxides, the gap in r²SCAN with a U missed measured ones by 0.5 eV on average, and was about as often too wide as too narrow.", "r²SCAN+U can choose the wrong magnetic order, or give one to a crystal that really has none."], "structure": {"cell": {"a": 5.258, "b": 5.585, "c": 9.16, "beta": 124.73}, "sites": [["Tb", "4e", 0.2302, 0.0704, 0.7489], ["Zn", "2a", 0, 0, 0], ["Mn", "2d", 0.5, 0, 0.5], ["O", "4e", 0.1544, 0.1851, 0.449], ["O", "4e", 0.2627, 0.7104, 0.4434], ["O", "4e", 0.3651, 0.0349, 0.2598]], "relaxed_in": "r²SCAN+U (U = 1.7 eV on Mn)", "starting_structure": "a calculated one from the Open Quantum Materials Database"}, "values": {"filled_shells": {"Tb 5d": {"electrons_per_atom": 1.2, "centre_eV": -2.86, "lower_mark_eV": -5.1, "upper_mark_eV": -0.9}, "Zn 3d": {"electrons_per_atom": 9.9, "centre_eV": -4.38, "lower_mark_eV": -5.3, "upper_mark_eV": -1.9}, "Mn 3d": {"electrons_per_atom": 4.8, "centre_eV": -3.58, "lower_mark_eV": -5.4, "upper_mark_eV": -0.9}, "O 2p": {"electrons_per_atom": 5.0, "centre_eV": -2.24, "lower_mark_eV": -4.9, "upper_mark_eV": -0.4}}, "shares_within_0.3_eV_of_the_valence_band_top_percent": {"O 2p": 81, "Zn 3d": 10, "Mn 3d": 4, "Tb 5d": 2, "the rest": 3}, "shares_within_0.3_eV_of_the_conduction_band_bottom_percent": {"Mn 3d": 50, "O 2p": 34, "Tb 5d": 4, "the rest": 12}, "shares_of_the_highest_filled_state_percent": {"O 2p": 81, "Zn 3d": 15, "Tb 5d": 2, "the rest": 2}, "shares_of_the_lowest_empty_state_percent": {"Mn 3d": 50, "O 2p": 31, "Tb 5d": 4, "the rest": 14}, "other_spins_edge_below_the_valence_band_top_eV": 0.04, "other_spins_edge_above_the_conduction_band_bottom_eV": 0.96, "top_and_bottom_have_opposite_spins": false}, "ground_state": {"method": "r²SCAN+U", "program": "our DFT code", "energy_above_hull_meV_per_atom": 0, "magnetic_order_without_4f_moments": "ferromagnetic"}, "run_times": {"this_property": ["Our DFT code, r²SCAN+U single point with density of states (20 atoms, 100 k-points, 880-point k-mesh for the density of states, spin-polarised): 55 s on 16 vCPUs (AMD EPYC)."]}}